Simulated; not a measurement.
{"formula": "NH6PO4", "space_group": "I-42d", "property": "lattice thermal conductivity", "of": {"temperature_K": 300}, "method": {"name": "harmonic phonons by finite displacements in r²SCAN", "program": "Our DFT code for the forces and phonopy 4.13 for the interpolation, with our own scripts for the force constants and sums", "known_error": "In our tests of r²SCAN, 11 of 136 crystals with a measured structure had an imaginary mode, and in 7 crystals whose lowest mode was at 20i to 73i cm⁻¹, VASP's lay within 9 cm⁻¹ of it."}, "notes": ["The remaining notes are on the crystal's structure and ground state.", "The gap in r²SCAN is typically 20 to 30% too narrow, by our tests."], "caution": "Some of these results are doubtful; see the notes after them.", "structure": {"cell": {"a": 7.371, "c": 7.633}, "sites": [["N", "4a", 0, 0, 0], ["H", "8d", 0.3551, 0.25, 0.125], ["H", "16e", 0.0185, 0.6136, 0.3264], ["P", "4b", 0, 0, 0.5], ["O", "16e", 0.0881, 0.6493, 0.8632]], "relaxed_in": "r²SCAN", "starting_structure": "a calculated one from the Materials Project"}, "values": {"conductivity_W_per_m_K": null}, "ground_state": {"method": "r²SCAN", "program": "our DFT code", "energy_above_hull_meV_per_atom": 6, "magnetic_order": "none"}, "notes_on_the_results": {"notes": ["No conductivity was calculated, since the Boltzmann equation needs every phonon to be real.", "There are imaginary modes at 4 of the 4 wavevectors that were calculated. The lowest calculated mode is 740i cm⁻¹ at Γ. It has 71% of its kinetic energy on H and 20% on P. H moves furthest. So the crystal would distort at 0 K, unless zero-point motion prevents it. Heat can make such a structure stable, which harmonic phonons can't show.", "The remaining notes are on the crystal's structure and ground state.", "The crystal lies 6 meV per atom above another structure of this formula, one from the Materials Project in space group Fdd2, made of separate H₂PO₄ and NH₄ groups."]}, "run_times": {"this_property": ["Our DFT code, r²SCAN single point (24 atoms, 4×4×4 k-mesh): 11 s on 4 vCPUs (AMD EPYC).", "Our DFT code, r²SCAN single point, 84 runs: from 4 s (24 atoms, 4×4×4 k-mesh) to 16 s (48 atoms, 32 k-points) on 16 vCPUs, summing to 13 min.", "Our DFT code, r²SCAN DFPT permittivity and Born charges with their ground state (24 atoms, 45 k-points, further k-points of its own for the field's response): 7 s on 16 vCPUs (AMD EPYC).", "phonopy, phonon spectrum and thermal properties from given force constants (24 atoms): 5 s on 4 vCPUs (AMD EPYC).", "phonopy, phonon density of states from given force constants (24 atoms): 3 s on 4 vCPUs (AMD EPYC).", "Together these used 3.5 vCPU-hours."]}}